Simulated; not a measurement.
{"formula": "CsCeIn2Br6", "space_group": "R3", "property": "band gap", "method": {"name": "HSE06, without phonons or spin–orbit coupling", "program": "dft", "known_error": "We have no test on such magnets, and in our tests on 44 magnetic insulators of 3d metals HSE06 missed the measured gap by 0.7 eV on average."}, "notes": ["The least direct gap is taken within one spin.", "HSE06 with spin–orbit coupling isn't set up here for magnets.", "Spin–orbit coupling, which is left out, splits a partly filled f shell, and may change this gap markedly.", "Coordinates of k are in the reciprocal axes of the conventional cell.", "The remaining notes are on the crystal's structure and ground state.", "r²SCAN+U can choose the wrong magnetic order, or give one to a crystal that really has none."], "caution": "The crystal's structure or ground state is in some doubt; see the notes after the results.", "values": {"band_gap_eV": 3.65, "gap_type": "between opposite spins", "valence_top_at": "Γ", "conduction_bottom_at": "zone-boundary point k = (0.5, 0, 0.5)", "least_direct_gap_eV": 3.67, "least_direct_gap_at": "Γ", "band_gap_with_spin_orbit_eV": null, "sizes_of_the_largest_moments_within_atomic_spheres_μB": {"Ce": 0.99}}, "structure": {"cell": {"a": 8.35, "c": 21.198}, "sites": [["Cs", "3a", 0, 0, 0], ["Ce", "3a", 0, 0, 0.4792], ["In", "3a", 0, 0, 0.2779], ["In", "3a", 0, 0, 0.7931], ["Br", "9b", 0.0319, 0.3124, 0.5504], ["Br", "9b", 0.0463, 0.7576, 0.3878]], "relaxed_in": "r²SCAN+U (U = 1 eV on Ce)", "starting_structure": "a calculated one from the Alexandria database"}, "ground_state": {"method": "r²SCAN+U", "program": "dft", "energy_above_hull_meV_per_atom": 49, "band_gap_eV": 2.11, "magnetic_order": "ferromagnetic", "kind_of_order_is_decided_in_this_method": false}, "notes_on_the_results": {"notes": ["The valence top is in the minority spin, and the conduction bottom in the other.", "The remaining notes are on the crystal's structure and ground state.", "The magnetic order is undecided, since the lowest states are too close to rank with confidence. The spins lie 8.3 Å or more apart and hardly couple, so they would be paramagnetic at all but the lowest temperatures."]}, "run_times": {"this_property": ["HSE06 single point with band energies (10 atoms, 16 k-points, bands at 4 k-points, spin-polarised): 2.5 min on 16 vCPUs (Intel Xeon)."]}}